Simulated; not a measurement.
{"formula": "Sc3Ni2In4", "space_group": "P-6", "property": "optical response and colour of a metal", "method": {"name": "r²SCAN", "program": "dft", "known_error": "In our tests on 21 metals, its reflectance near 633 nm missed the measured one by 4 percentage points in the median, but by 19 to 28 in copper, TiN and AuAl₂, and in an earlier test by 38 in VN."}, "notes": ["The spectrum is that of independent particles, without local fields or spin–orbit coupling. The free electrons' damping isn't calculated, but taken as 0.1 eV. The transitions between bands are smeared by 0.1 eV, and their lifetimes, which would smooth peaks and dips, are left out.", "A reflectance is a flat surface's at normal incidence, and the colour is that of its mirror reflection in daylight. They and ε are means over polarisations. The film is free-standing and has that mean ε, and the sunlight is AM1.5G. The sphere is far smaller than the wavelength, and a value for a range is a mean over photon energy.", "The lowest plasmon is taken as the first energy at which ε₁ rises through zero with an ε₂ under 2, or under 5 if that zero is sharp. The strongest peak of energy loss can lie far higher. Over 8 eV ε₁ often grazes zero, so the plasmon can be many eV wide, and another zero could have counted. Its energy hasn't been tested against measurement."], "caution": "Some of these results are doubtful; see the notes after them.", "values": {"unscreened_plasma_energy_of_free_electrons_eV": 2.94, "least_unscreened_plasma_energy_over_polarisations_eV": 1.06, "polarisation_of_plasmon_and_onset": "along c", "lowest_plasmon_eV": 12.92, "interband_onset_eV": null, "reflectance_percent": {"450 nm": 52, "550 nm": 53, "633 nm": 56, "650 nm": 55}, "permittivity_at_633_nm": {"ε1": 2.9, "ε2": 25}, "interband_ε2": {"0.5 eV": 16, "0.75 eV": 19, "1 eV": 37, "1.25 eV": 33, "1.5 eV": 30, "2 eV": 25, "3 eV": 16, "5 eV": 9.6}, "colour_CIELAB": {"L*": 78, "a*": 1, "b*": 2, "C*": 3}, "sunlight_absorbed_by_an_opaque_piece_percent": 44, "daylight_through_a_10_nm_film_percent": 21, "width_of_hyperbolic_range_eV": 0.43, "absorption_of_a_small_sphere_in_water_um2_per_um3": {"400 to 700 nm": 13, "700 to 1350 nm": 4.1}, "mean_interband_ε2_from_800_to_2500_nm": 28}, "structure": {"cell": {"a": 7.549, "c": 3.499}, "sites": [["Sc", "3j", 0.0405, 0.4195, 0], ["Ni", "1a", 0, 0, 0], ["Ni", "1d", "1/3", "2/3", 0.5], ["In", "1f", "2/3", "1/3", 0.5], ["In", "3k", 0.0024, 0.7444, 0.5]], "relaxed_in": "r²SCAN", "starting_structure": "a calculated one, made by putting other elements into a structure from the Materials Project or the Crystallography Open Database and relaxing it with the learned potential PET-OMat"}, "ground_state": {"method": "r²SCAN", "program": "dft", "energy_above_hull_meV_per_atom": 0, "magnetic_order": "none"}, "notes_on_the_results": {"notes": ["The free electrons' plasma energy is 2.94 eV (1.1 across c and 4.9 along c). The plasmon is given for light polarised along c, where the crystal conducts best. That polarisation's ε₁ first rises through zero at 0.90 eV, but with an ε₂ of 21 that is too damped to count as a plasmon. The lowest zero that is sharp, or has little loss, is the plasmon at 12.92 eV.", "Up to 8 eV, the mean ε₂ of the transitions between bands has a local peak of 40 at 1.1 eV. For light polarised along c, the ε₂ of the transitions between bands is already over 1 at 0.3 eV, the lowest energy that is looked at, so no onset is given. A clear window, in which it stays under 1 just above the plasmon, is looked for only where the plasmon lies under 5 eV.", "At 633 nm, depending on the polarisation, it reflects 57% across c and 54% along c, a contrast of 2 points by the unrounded values.", "The absorption of a small sphere of it in water has no strong, clear peak between 0.5 and 5 eV, but rises to 57 μm² per μm³ by 5 eV. The sphere's plasmon needs ε₁ near −3.5 and a small ε₂.", "From 0.3 eV, the lowest energy that is looked at, to 0.73 eV the crystal is hyperbolic: ε₁ is negative for one polarisation and positive for another, and in both larger in size than ε₂. The loss matters least at 0.32 eV, where ε is 31 + 13i across c and −185 + 96i along c. Its upper end is set by the negative ε₁, and just beyond it ε is −19 + 19i along c.", "Its free electrons move almost only along one direction. Such a metal often opens a gap by a Peierls distortion, which needs a larger cell or less symmetry than the relaxation allows."]}, "run_times": {"this_property": ["r²SCAN single point with independent-particle optics (9 atoms, 468 k-points, 138 bands, k·p interpolation between the k-points): 1.9 min on 4 vCPUs (AMD EPYC)."]}}